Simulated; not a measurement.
{"formula": "ZrCuZnSn", "space_group": "Pmmm", "property": "orbital make-up of the electronic states", "method": {"name": "r²SCAN, with Löwdin's projections of the states", "program": "our DFT code", "known_error": "In our tests on 61 crystals, our DFT code and VASP agreed within 0.05 eV on a centre and 1 point on a share nine times in ten, but another choice of orbitals often changes a share by 10 to 60% of itself, and typically moves a centre by 0.1 eV, or by 0.3 for an early metal's d and 0.7 for a metal's p."}, "notes": ["Our DFT code projects the states on free atoms' orbitals, made orthogonal by Löwdin's method, and our own script averages over energy, so counts and shares are approximate.", "A shell's centre is the mean energy of the middle 80% of its filled states, over all its element's atoms, and its marks are the means around their 10% and 90% points. Its count includes its share of the bonds, so a formally empty shell has one too.", "In our tests against measurement (in arXiv:1505.05245 and arXiv:2007.11150), r²SCAN put the d states of Zn and Cd 1.6 to 3.2 eV too high.", "Energies are from the Fermi level, and states are counted down to −12 eV, or −17 for Zr 4d, Zn 3d, Sn 5s and Sn 5p. A shell may have gaps between its marks, so its centre is a mean and needn't be a level. Weight in a distant band can pull a mark far out, and the centre too.", "Densities of states are of both spins, and are converged to about 5%, except beside narrow peaks and in dips. Those at the Fermi level are averaged over about 0.1 eV, so beside a steep edge they take in its tail.", "The rest of the states lies in shells that aren't named, such as most elements' outer s, or in no orbital, as between the atoms. Most metals' empty p shells aren't projected on, so their neighbours' counts and shares take in part of that weight.", "These states are calculated without spin–orbit coupling, which would split Sn 5p."], "structure": {"cell": {"a": 4.098, "b": 4.124, "c": 4.15}, "sites": [["Zr", "1a", 0, 0, 0], ["Cu", "1g", 0, 0.5, 0.5], ["Zn", "1f", 0.5, 0.5, 0], ["Sn", "1d", 0.5, 0, 0.5]], "relaxed_in": "r²SCAN", "starting_structure": "a calculated one from the Alexandria database"}, "values": {"filled_shells": {"Zr 4d": {"electrons_per_atom": 3.6, "centre_eV": -2.13, "lower_mark_eV": -5.8, "upper_mark_eV": -0.4}, "Cu 3d": {"electrons_per_atom": 9.7, "centre_eV": -2.94, "lower_mark_eV": -3.7, "upper_mark_eV": -2.0}, "Zn 3d": {"electrons_per_atom": 9.9, "centre_eV": -7.46, "lower_mark_eV": -7.6, "upper_mark_eV": -7.2}, "Sn 5s": {"electrons_per_atom": 1.4, "centre_eV": -8.09, "lower_mark_eV": -9.8, "upper_mark_eV": -3.6}, "Sn 5p": {"electrons_per_atom": 3.2, "centre_eV": -3.46, "lower_mark_eV": -6.5, "upper_mark_eV": -1.1}}, "states_at_the_fermi_level_per_eV_per_atom": 0.33, "mean_states_per_eV_per_atom_in_ranges_from_the_fermi_level": {"−1.5 to 0 eV": 0.52, "−0.3 to 0 eV": 0.33, "0 to 0.3 eV": 0.34, "0 to 1.5 eV": 0.31}, "shares_at_the_fermi_level_percent": {"Zr 4d": 66, "Sn 5p": 9, "Cu 3d": 7, "Zn 3d": 1, "the rest": 17}, "states_at_the_fermi_level_per_eV_per_atom_of_its_element": {"Zr 4d": 0.87, "Cu 3d": 0.096, "Zn 3d": 0.009, "Sn 5s": 0.003, "Sn 5p": 0.12}}, "ground_state": {"method": "r²SCAN", "program": "our DFT code", "energy_above_hull_meV_per_atom": 62, "magnetic_order": "none"}, "notes_on_the_results": {"notes": ["Within 1.5 eV of the Fermi level the density of states, per eV and atom and averaged over about 0.1 eV, is highest (0.64) at the lower end of that range. Within 1.5 eV of the Fermi level it is lowest (0.24) at +0.90 eV."]}, "run_times": {"this_property": ["Our DFT code, r²SCAN single point with density of states (4 atoms, 9×9×9 k-mesh, 16×16×16 k-mesh for the density of states): 34 s on 4 vCPUs (AMD EPYC)."]}}